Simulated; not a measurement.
{"series": "Reduction of M(III) with only water's ligands, at a net charge of +2, to M(II), with no proton", "what_changes": "the element M", "about": "These values are gathered from the members' own records, and the series may have further members that aren't given here. A pair of members is compared in the methods that have both. The methods disagree on it if two put it in opposite orders, each by more than any stated margin, and it's otherwise too close to tell if one is within that margin. Signs are counted likewise. A percentage is null where the mean size is within the margin. Agreement between methods doesn't show that they're right.", "quantities": [{"quantity": "standard potential against the hydrogen electrode, in V, with 12 outer waters", "methods_and_checks": ["Single points in def2-TZVPD and SMD water, with any CCSD(T) in a local approximation (DLPNO) and near its basis limit, on B3LYP-D4's structures and vibrations of the lowest forms that a learned potential proposed, at 25 °C. Any CCSD(T) has ωB97M-V's outer waters. All methods share their arrangements, which scatter by about 6 kJ/mol a solute, so small differences between members may be chance. Against 76 potentials that were measured, or follow from measured constants, ωB97M-V's values with 12 outer waters were 0.20 V off on average (34% of their mean size), with a mean error of +0.12. The other methods' average misses were: PBE0-D3(BJ) 0.19, r²SCAN-D4 0.31, CCSD(T) 0.08 (on 12). Between like-charged cases that differ only in the ion or the ligand, the 104 changes were off by 35% of their measured mean size, and 96% of the 83 of 0.2 V or more had the right sign. Within one oxidation state, the 46 changes were off by 14% of their measured mean size, and 100% of the 35 of 0.2 V or more had the right sign. The check of ωB97M-V, whose marks were 0.3 V, 50% and 85%, was passed."], "members": [{"member": "V", "note": "[V(OH)(H₂O)₅]²⁺ + e⁻ ⇌ [V(OH)(H₂O)₅]⁺.", "ωB97M-V": -0.47, "PBE0-D3(BJ)": -0.42, "r²SCAN-D4": -0.67}, {"member": "Cr", "note": "[Cr(OH)(H₂O)₅]²⁺ + e⁻ ⇌ [Cr(OH)(H₂O)₄]⁺ + H₂O.", "ωB97M-V": -0.63, "PBE0-D3(BJ)": -0.48, "r²SCAN-D4": -1.03}, {"member": "Mn", "note": "[Mn(OH)(H₂O)₅]²⁺ + e⁻ ⇌ [Mn(OH)(H₂O)₅]⁺. Its record lists a doubt.", "ωB97M-V": 1.03, "PBE0-D3(BJ)": 0.99, "r²SCAN-D4": 0.46}, {"member": "Fe", "note": "[Fe(OH)(H₂O)₅]²⁺ + e⁻ ⇌ [Fe(OH)(H₂O)₅]⁺.", "ωB97M-V": 0.71, "PBE0-D3(BJ)": 0.61, "r²SCAN-D4": 0.09}, {"member": "Co", "note": "[Co(OH)(H₂O)₅]²⁺ + e⁻ ⇌ [Co(OH)(H₂O)₅]⁺.", "ωB97M-V": 1.47, "PBE0-D3(BJ)": 1.72, "r²SCAN-D4": 0.79}, {"member": "Ni", "note": "[Ni(OH)(H₂O)₅]²⁺ + e⁻ ⇌ [Ni(OH)(H₂O)₅]⁺. For a cluster of [Ni(OH)(H₂O)₅]²⁺: Its OH has a spin population of 1.0 in ωB97M-V, and so is largely a radical. The centre's oxidation state is only formal. Its record lists a doubt.", "ωB97M-V": 2.23, "PBE0-D3(BJ)": 2.25, "r²SCAN-D4": 1.93}, {"member": "Ru", "note": "[Ru(OH)(H₂O)₅]²⁺ + e⁻ ⇌ [Ru(OH)(H₂O)₅]⁺.", "ωB97M-V": -0.21, "PBE0-D3(BJ)": -0.35, "r²SCAN-D4": -0.68}], "agreement": {"margin": 0.05, "all methods": {"on_each_member's_sign": {"agree": 7, "disagree": 0}, "on_each_pair's_order": {"agree": 20, "disagree": 0, "too_close_to_tell": 1}}, "PBE0-D3(BJ) against ωB97M-V": {"on_each_member's_sign": {"agree": 7, "disagree": 0}, "on_each_pair's_order": {"agree": 21, "disagree": 0}, "mean_difference": 0.0271, "mean_absolute_difference_as_percent_of_the_mean_size": 11.1, "mean_absolute_difference_in_changes_between_members_as_percent_of_their_mean_size": 12.8}, "r²SCAN-D4 against ωB97M-V": {"on_each_member's_sign": {"agree": 7, "disagree": 0}, "on_each_pair's_order": {"agree": 20, "disagree": 0, "too_close_to_tell": 1}, "mean_difference": -0.463, "mean_absolute_difference_as_percent_of_the_mean_size": 48.0, "mean_absolute_difference_in_changes_between_members_as_percent_of_their_mean_size": 16.4}}}, {"quantity": "standard potential against the hydrogen electrode, in V, with no outer waters", "methods_and_checks": ["Single points in def2-TZVPD and SMD water, with any CCSD(T) in a local approximation (DLPNO) and near its basis limit, on B3LYP-D4's structures and vibrations of the lowest forms that a learned potential proposed, at 25 °C. Each species' form was chosen by ωB97M-V, allowing for outer waters, and so needn't be its lowest without them, or in another method. Against 76 potentials that were measured, or follow from measured constants, ωB97M-V's values with no outer waters were 0.47 V off on average (83% of their mean size), with a mean error of +0.43. The other methods' average misses were: PBE0-D3(BJ) 0.36, r²SCAN-D4 0.27, LC-ωPBE-D3(BJ) 0.44, CCSD(T) 0.29 (on 12). Between like-charged cases that differ only in the ion or the ligand, the 104 changes were off by 29% of their measured mean size, and 99% of the 83 of 0.2 V or more had the right sign. Within one oxidation state, the 46 changes were off by 18% of their measured mean size, and 100% of the 35 of 0.2 V or more had the right sign. The check of ωB97M-V, whose marks were 0.3 V, 50% and 85%, was missed."], "members": [{"member": "V", "note": "[V(OH)(H₂O)₅]²⁺ + e⁻ ⇌ [V(OH)(H₂O)₅]⁺.", "ωB97M-V": -0.3, "PBE0-D3(BJ)": -0.51, "r²SCAN-D4": -0.74, "LC-ωPBE-D3(BJ)": -0.41}, {"member": "Cr", "note": "[Cr(OH)(H₂O)₅]²⁺ + e⁻ ⇌ [Cr(OH)(H₂O)₄]⁺ + H₂O.", "ωB97M-V": -0.09, "PBE0-D3(BJ)": -0.22, "r²SCAN-D4": -0.68, "LC-ωPBE-D3(BJ)": -0.13}, {"member": "Mn", "note": "[Mn(OH)(H₂O)₅]²⁺ + e⁻ ⇌ [Mn(OH)(H₂O)₅]⁺. Its record lists a doubt.", "ωB97M-V": 1.3, "PBE0-D3(BJ)": 1.06, "r²SCAN-D4": 0.58, "LC-ωPBE-D3(BJ)": 1.11}, {"member": "Fe", "note": "[Fe(OH)(H₂O)₅]²⁺ + e⁻ ⇌ [Fe(OH)(H₂O)₅]⁺.", "ωB97M-V": 1.06, "PBE0-D3(BJ)": 0.75, "r²SCAN-D4": 0.27, "LC-ωPBE-D3(BJ)": 1.01}, {"member": "Co", "note": "[Co(OH)(H₂O)₅]²⁺ + e⁻ ⇌ [Co(OH)(H₂O)₅]⁺.", "ωB97M-V": 1.98, "PBE0-D3(BJ)": 1.99, "r²SCAN-D4": 1.17, "LC-ωPBE-D3(BJ)": 1.82}, {"member": "Ni", "note": "[Ni(OH)(H₂O)₅]²⁺ + e⁻ ⇌ [Ni(OH)(H₂O)₅]⁺. For [Ni(OH)(H₂O)₅]²⁺: Its OH has a spin population of 1.0 in ωB97M-V, and so is largely a radical. The centre's oxidation state is only formal. Its record lists a doubt.", "ωB97M-V": 2.35, "PBE0-D3(BJ)": 2.09, "r²SCAN-D4": 1.77, "LC-ωPBE-D3(BJ)": 2.16}, {"member": "Cu", "note": "[Cu(OH)(H₂O)₅]²⁺ + e⁻ ⇌ [Cu(OH)(H₂O)₅]⁺. For [Cu(OH)(H₂O)₅]²⁺: Its OH has a spin population of 1.0 in ωB97M-V, and so is largely a radical. The centre's oxidation state is only formal. Its record lists a doubt.", "ωB97M-V": 2.63, "PBE0-D3(BJ)": 2.43, "r²SCAN-D4": 2.5, "LC-ωPBE-D3(BJ)": 2.48}, {"member": "Ru", "note": "[Ru(OH)(H₂O)₅]²⁺ + e⁻ ⇌ [Ru(OH)(H₂O)₅]⁺.", "ωB97M-V": 0.2, "PBE0-D3(BJ)": -0.18, "r²SCAN-D4": -0.47, "LC-ωPBE-D3(BJ)": -0.12}], "agreement": {"margin": 0.05, "all methods": {"on_each_member's_sign": {"agree": 7, "disagree": 1}, "on_each_pair's_order": {"agree": 27, "disagree": 0, "too_close_to_tell": 1}}, "PBE0-D3(BJ) against ωB97M-V": {"on_each_member's_sign": {"agree": 7, "disagree": 1}, "on_each_pair's_order": {"agree": 27, "disagree": 0, "too_close_to_tell": 1}, "mean_difference": -0.215, "mean_absolute_difference_as_percent_of_the_mean_size": 17.6, "mean_absolute_difference_in_changes_between_members_as_percent_of_their_mean_size": 10.0}, "r²SCAN-D4 against ωB97M-V": {"on_each_member's_sign": {"agree": 7, "disagree": 1}, "on_each_pair's_order": {"agree": 28, "disagree": 0}, "mean_difference": -0.591, "mean_absolute_difference_as_percent_of_the_mean_size": 47.7, "mean_absolute_difference_in_changes_between_members_as_percent_of_their_mean_size": 18.3}, "LC-ωPBE-D3(BJ) against ωB97M-V": {"on_each_member's_sign": {"agree": 7, "disagree": 1}, "on_each_pair's_order": {"agree": 27, "disagree": 0, "too_close_to_tell": 1}, "mean_difference": -0.151, "mean_absolute_difference_as_percent_of_the_mean_size": 12.2, "mean_absolute_difference_in_changes_between_members_as_percent_of_their_mean_size": 7.6}}}]}